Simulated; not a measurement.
{"formula": "InGa2SnS6", "space_group": "C2/c", "property": "electric field gradients and quadrupole couplings", "method": {"name": "r²SCAN", "program": "dft", "known_error": "In our tests on 74 crystals, 83 quadrupole couplings of various elements lay typically 10% from the measured ones, and within 25% four times in five, though small ones can be far off."}, "notes": ["The gradients are for atoms at rest. Vzz is the tensor's principal value of largest size. A coupling is the size of eQVzz/h, for the isotope's tabulated quadrupole moment Q (Stone, IAEA, INDC(NDS)-0833, 2021). A site's number counts its element's sites in the structure's order.", "Spin–orbit coupling is left out, which can move the gradients at and beside In and Sn. In our tests it moved some heavy elements' by next to nothing, and Bi's in Bi₂Se₃ by over half."], "caution": "Some of these results are doubtful; see the notes after them.", "values": {"sites": {"In": {"Vzz_1e21_V_per_m2": -8.58, "asymmetry": 0.23, "isotope": "115In", "quadrupole_coupling_size_MHz": 160, "highest_NQR_line_MHz": 26.6}, "Ga": {"Vzz_1e21_V_per_m2": -1.88, "asymmetry": 0.98, "isotope": "69Ga", "quadrupole_coupling_size_MHz": 7.78, "highest_NQR_line_MHz": 4.47}, "Sn": {"Vzz_1e21_V_per_m2": -2.66, "asymmetry": 0.44}, "S1": {"Vzz_1e21_V_per_m2": 6.85, "asymmetry": 0.14, "isotope": "33S", "quadrupole_coupling_size_MHz": 11.5, "highest_NQR_line_MHz": 5.77}, "S2": {"Vzz_1e21_V_per_m2": -11.1, "asymmetry": 0.65, "isotope": "33S", "quadrupole_coupling_size_MHz": 18.6, "highest_NQR_line_MHz": 9.93}, "S3": {"Vzz_1e21_V_per_m2": -15.9, "asymmetry": 0.19, "isotope": "33S", "quadrupole_coupling_size_MHz": 26.7, "highest_NQR_line_MHz": 13.4}}}, "structure": {"cell": {"a": 12.229, "b": 11.54, "c": 6.473, "beta": 101.7}, "sites": [["In", "4e", 0, 0.2222, 0.25], ["Ga", "8f", 0.187, 0.0884, 0.7975], ["Sn", "4e", 0, 0.6, 0.25], ["S", "8f", 0.1199, 0.406, 0.1413], ["S", "8f", 0.13, 0.2512, 0.6126], ["S", "8f", 0.1344, 0.0774, 0.1156]], "relaxed_in": "r²SCAN", "starting_structure": "a calculated one from the Alexandria database"}, "ground_state": {"method": "r²SCAN", "program": "dft", "energy_above_hull_meV_per_atom": 86, "magnetic_order": "none"}, "notes_on_the_results": {"notes": ["By Löwdin's projections, Ga's p orbital along the axis of Vzz holds 0.56 electrons, and the two across it 0.55 each on average. These counts move charge from anions to cations, so they compare only between sites with like neighbours, and to about 0.03 electron. In our tests an imbalance of under 0.2 electron followed the gradient poorly.", "At In, Sn, S1, S2 and S3, a coarser mesh of k-points may change the gradient by up to a quarter, or by 0.04 × 10²¹ V/m² where it is small.", "Where the asymmetry is near 1, Vzz's sign and axis say little."]}, "run_times": {"this_property": ["r²SCAN single point with electric field gradients, 2 runs (20 atoms): 23 s (224 k-points) and 46 s (500 k-points) on 16 vCPUs (AMD EPYC).", "r²SCAN single point (20 atoms, 224 k-points): 37 s on 16 vCPUs (AMD EPYC).", "Together these used 28 vCPU-minutes."]}}